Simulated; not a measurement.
{"formula": "Sm3TlC", "space_group": "Pm-3m", "property": "Bader charges", "method": {"name": "r²SCAN, with Bader's analysis of the density", "program": "our DFT code", "known_error": "In our tests on ten compounds of lanthanides with 4f in the core, our DFT code's charge on the lanthanide was 0.03 to 0.08 e higher than VASP's, and no other element's differed by more."}, "notes": ["A Bader charge is not an oxidation state: in a salt it's usually smaller, and in an alloy it also counts how the atoms share the space.", "Our own script averages the atoms' charges, and gives any maximum of the density on a bond between two like atoms of a non-metal or metalloid to those atoms.", "Electrons between the atoms, as in an electride, count as an atom's unless the density has a maximum there.", "The values leave out spin–orbit coupling.", "The remaining notes are on the crystal's structure and ground state.", "Sm is calculated as trivalent, with its 4f electrons held in the core, so their moment and levels are left out. Its PAW file is pslibrary's, regenerated with an added f projector that was set by agreement with VASP.", "The ground state's values with spin–orbit coupling are our DFT code's without it, plus the changes that VASP finds in r²SCAN, since our DFT code can't add it with our PAW files that hold 4f electrons in the core."], "caution": "The crystal's structure or ground state is in some doubt; see the notes after the results.", "values": {"mean_charges_e": {"Sm": 1.42, "Tl": -2.15, "C": -2.12}, "mean_basin_volumes_Å3": {"Sm": 21.3, "Tl": 45.9, "C": 18.1}}, "structure": {"cell": {"a": 5.039}, "sites": [["Sm", "3c", 0, 0.5, 0.5], ["Tl", "1a", 0, 0, 0], ["C", "1b", 0.5, 0.5, 0.5]], "relaxed_in": "r²SCAN", "starting_structure": "a calculated one from the Materials Project"}, "ground_state": {"method": "r²SCAN", "program": "our DFT code", "energy_above_hull_meV_per_atom": 0, "magnetic_order_without_4f_moments": "none"}, "notes_on_the_results": {"notes": ["The remaining notes are on the crystal's structure and ground state.", "The ground state's bands, in r²SCAN, touch or overlap only slightly, and that functional can close a real gap."]}, "run_times": {"this_property": ["Our DFT code, r²SCAN single point with Bader charges (5 atoms, 686 k-points): 10 s on 4 vCPUs (AMD EPYC)."]}}